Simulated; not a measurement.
{"formula": "WO3", "space_group": "P-1", "property": "electronic permittivity and Born charges", "method": {"name": "HSE06 perturbation theory, with the ions held, on the structure from r²SCAN", "program": "dft", "known_error": "In our tests of HSE06 on 19 crystals without moments, the electronic permittivity was typically 2% from the measured one, and at worst 35% too low."}, "notes": ["Those differ slightly, which adds to the error of any difference between the runs, and can by itself fail a check.", "The indices and the reflectance, at normal incidence, hold well below the gap and above the vibrations, and the polarisability is by Clausius and Mossotti's relation. A single permittivity is a mean over directions, and the single index and the reflectance follow from the mean electronic permittivity. The principal indices are listed lowest first, and the birefringence is their spread.", "Tensors have x along a and y in the plane of a and b, and a Born tensor is that of the atom at its site's listed position, with a row for each direction of the field. An element's sites are numbered in the structure's order.", "The structure's stability wasn't tested in HSE06.", "The values leave out spin–orbit coupling.", "The remaining notes are on the crystal's structure and ground state.", "The gap in r²SCAN is typically 20 to 30% too narrow, by our tests."], "caution": "Some of these results are doubtful; see the notes after them.", "structure": {"cell": {"a": 7.361, "b": 7.525, "c": 7.734, "alpha": 89.02, "beta": 89.31, "gamma": 89.33}, "sites": [["W", "2i", 0.2429, 0.022, 0.284], ["W", "2i", 0.2488, 0.5244, 0.2167], ["W", "2i", 0.2514, 0.5292, 0.7192], ["W", "2i", 0.257, 0.0267, 0.7815], ["O", "2i", -0.0001, 0.9667, 0.2828], ["O", "2i", 0.0019, 0.4663, 0.7805], ["O", "2i", 0.2178, 0.5351, 0.4947], ["O", "2i", 0.2154, 0.0342, 1.0052], ["O", "2i", 0.2169, 0.2586, 0.276], ["O", "2i", 0.214, 0.7588, 0.7693], ["O", "2i", 0.2855, 0.7589, 0.2246], ["O", "2i", 0.2835, 0.2585, 0.731], ["O", "2i", 0.2823, 0.488, 0.9947], ["O", "2i", 0.2843, 0.9871, 0.5054], ["O", "2i", 0.4979, 0.4655, 0.282], ["O", "2i", 0.4996, 0.0331, 0.2153]], "relaxed_in": "r²SCAN", "starting_structure": "a measured one from the Crystallography Open Database"}, "values": {"electronic_permittivity": 4.88, "refractive_index": 2.21, "principal_refractive_indices": [2.091, 2.213, 2.315], "birefringence": 0.224, "reflectance_below_the_gap": 0.142, "electronic_polarisability_Å3_per_formula_unit": 7.21, "electronic_permittivity_tensor": [[5.36, 0.03, 0.02], [0.03, 4.9, 0.03], [0.02, 0.03, 4.38]], "born_charges_e": [{"site": "W1", "mean": 8.44, "tensor": [[9.59, 1.35, -0.71], [-0.61, 8.5, -0.06], [0.71, -0.48, 7.23]]}, {"site": "W2", "mean": 8.5, "tensor": [[9.75, -0.46, 0.79], [0.81, 8.45, 0.22], [-0.53, 0.64, 7.3]]}, {"site": "W3", "mean": 8.56, "tensor": [[9.74, 0.61, -0.73], [-0.71, 8.58, 1.21], [0.62, -0.14, 7.35]]}, {"site": "W4", "mean": 8.5, "tensor": [[9.6, -1.23, 0.87], [0.78, 8.61, -1.04], [-0.57, 0.3, 7.3]]}, {"site": "O1", "mean": -3.17, "tensor": [[-7.15, -0.81, -0.9], [-0.41, -1.29, -0.1], [-0.49, -0.12, -1.08]]}, {"site": "O2", "mean": -3.17, "tensor": [[-7.2, -0.66, 0.85], [-0.39, -1.25, 0.11], [0.47, 0.12, -1.06]]}, {"site": "O3", "mean": -2.49, "tensor": [[-1.19, -0.04, -0.18], [-0.01, -1.02, -0.56], [-0.29, -0.13, -5.27]]}, {"site": "O4", "mean": -2.47, "tensor": [[-1.19, 0.03, 0.16], [-0.02, -0.99, 0.37], [0.31, -0.04, -5.22]]}, {"site": "O5", "mean": -2.82, "tensor": [[-1.28, -0.31, 0.1], [0, -6.2, 0.71], [0, 0.4, -0.99]]}, {"site": "O6", "mean": -2.89, "tensor": [[-1.34, 0.24, 0.07], [0.11, -6.25, -0.91], [0.02, -0.44, -1.07]]}, {"site": "O7", "mean": -2.83, "tensor": [[-1.34, -0.41, -0.05], [-0.27, -6.13, -0.72], [-0.01, -0.4, -1.01]]}, {"site": "O8", "mean": -2.88, "tensor": [[-1.28, 0.12, -0.04], [-0.13, -6.32, 0.91], [0.03, 0.43, -1.05]]}, {"site": "O9", "mean": -2.48, "tensor": [[-1.18, 0.06, 0.03], [0.03, -1.1, -0.6], [0.18, -0.35, -5.17]]}, {"site": "O10", "mean": -2.46, "tensor": [[-1.2, 0.02, -0.26], [0.07, -1.06, 0.42], [-0.42, 0.18, -5.11]]}, {"site": "O11", "mean": -3.18, "tensor": [[-7.22, 0.67, -0.84], [0.37, -1.25, 0.09], [-0.48, 0.13, -1.08]]}, {"site": "O12", "mean": -3.16, "tensor": [[-7.11, 0.81, 0.85], [0.39, -1.29, -0.05], [0.45, -0.1, -1.07]]}]}, "measured": ["Measured on WO3 (P21/c): electronic permittivity 5 (300 K).", "Measured on WO3 (P21/c): refractive index 2.5 (single crystal, 298 K, mean of principal indices, modified Chaulnes method).", "Measured on WO3 (P21/c): refractive index 2.3.", "Measured on WO3 (P21/c): size of the birefringence 0.42 (single crystal, 298 K, maximum birefringence, modified Chaulnes method)."], "ground_state": {"method": "r²SCAN", "program": "dft", "energy_above_hull_meV_per_atom": 0, "magnetic_order": "none"}, "notes_on_the_results": {"notes": ["The field's k-mesh was a little too coarse. So HSE06's response is corrected by two thirds of the change that r²SCAN shows from that mesh to a converged one, since HSE06's electronic permittivity changed by about that share in our tests. Uncorrected, the mean electronic permittivity is 4.81."]}, "run_times": {"this_property": ["HSE06 single point (32 atoms, 12 k-points): 23 s on 16 vCPUs (AMD EPYC).", "HSE06 DFPT permittivity and Born charges with their ground state (32 atoms, 12 k-points): 11 min on 32 vCPUs (AMD EPYC).", "r²SCAN DFPT permittivity and Born charges with their ground state (32 atoms, 12 k-points): 2.2 min on 16 vCPUs (AMD EPYC).", "r²SCAN DFPT permittivity and Born charges with their ground state (32 atoms, 36 k-points, further k-points of its own for the field's response): 7.0 min on 16 vCPUs (Intel Xeon).", "Together these used 8.4 vCPU-hours."]}}